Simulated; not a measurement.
{"step": "SiH2F2* → SiH2F* + F*", "face": "Ru(0001)", "about": "Part of a network of reactions for the thermal atomic layer deposition of Ru on itself. The slab was cut from the crystal at rev-vdW-DF2's lattice (a = 2.711, c = 4.276 Å), and is 6.4 Å thick, with its lowest 50% of atoms held. In rev-vdW-DF2's tests of this slab with Cl, CO and an adatom, a finer k-mesh than the energies' moved an energy of adsorption by up to 0.01 eV (0.5%), a wider cell (where the site was the same) by 0.01 eV (0.6%), and more held layers by 0.07 eV (3.3%), where the percentages are of those energies' mean size.", "method": "Plane-wave PAW DFT in our DFT code. rev-vdW-DF2 made the structures and vibrations, from starts that learned potentials proposed, and r²SCAN+rVV10, optB88-vdW and RPBE are single points on those structures. optB88-vdW is close kin to rev-vdW-DF2, so their agreement shows little, and RPBE has no dispersion, so it binds large fragments too weakly. A star marks what is adsorbed. Each fragment is alone in its cell on a clean face, where a film that grows is crowded and rough. Energies are electronic, with no zero-point energy unless they say so. The slab is Ru64, with its lowest 32 atoms held, in a cell of 1.02 nm² by 25 Å, with a dipole correction. Its k-mesh is 2×2 shifted for structures and 3×3 shifted for energies, which are extrapolated from a Gaussian smearing of 0.2 eV. Each energy had a search for lower electronic states. rev-vdW-DF2's also tested for a magnet, and the other methods have spin only where it found one. Wavenumbers are with the slab held still, so by the reduced mass the stretch of a bond to one of its atoms is too low, by up to about half where that atom is much the lighter. Reactants and products are each at their lowest found, and apart, from runs that aren't among those timed here. For a metal complex that any cycle doses, a whole silane, H2, O2, O3 and N2O, that is only among the forms in which it lands from the gas. Free molecules and solids were relaxed in rev-vdW-DF2 too, in cells and meshes of their own, and each method has one cutoff for them and the slab. Atoms count as bonded within 1.22 times the sum of their covalent radii plus 0.1 Å, and hollows of different stacking aren't told apart.", "search": "The learned potential PET-MAD began 36 scans and 80 guesses with the bonds half made, and refined the lowest. Another learned potential climbed from 32 copies of the lowest tops. DFT tried 3 of the lowest paths, and a lower one may exist. Moves between sites and conformers are taken to be faster than the step. One calculator jumped between all these structures, which is the likely cause of any warning on its trajectory's energy.", "known_errors": ["Against 15 barriers of small molecules on Ru, Rh, Ir and NiAl, derived from measurements (three are those of functionals that match molecular beams, one of them RPBE), the mean absolute error was 0.41 eV (46% of the mean size) in rev-vdW-DF2, 0.50 (55%) in r²SCAN+rVV10, 0.35 (39%) in optB88-vdW and 0.16 (18%) in RPBE. On average rev-vdW-DF2 put the 7 from the gas 0.56 eV (77%) too low, the 5 splittings on the surface 0.29 eV (31%) too low and the 3 recombinations 0.28 eV (22%) too high. In rev-vdW-DF2, 29 differences between them of over 0.2 eV (0.87 on average) were 58% off, and 86% had the right sign. So rev-vdW-DF2 missed our pass mark (0.2 eV and 25%, with differences under 50% off and 85% right in sign). RPBE met it. Trends between faces are barely tested. No measured case had a halogen, a precursor or a large ligand, or was on Mo or a silicide.", "A random 162 steps were searched again on PET-MAD alone, about three times as hard and from another seed. In rev-vdW-DF2 its top was over 0.1 eV lower (about 14% of a typical barrier) in 24, and that much higher in 11. Only 10 of the lower ones were converged saddles that lead to the products, and those were at most 0.5 eV lower.", "As a test of the program alone, VASP made r²SCAN+rVV10 single points on the same structures for 1099 steps of smaller fragments without spin. Its barriers differed from our DFT code's by a mean 0.004 eV (0.6% of their mean size), and by at most 0.03."], "outcome": "On the lowest proposed path DFT couldn't converge this step's saddle, so the barrier is only an estimate, which may be too high or too low. The top is no stationary point: DFT relaxed it with its reacting coordinates held where PET-MAD's path was highest, and with springs on any other bond within the adsorbate that was about to part. Its distances from the slab were held too, as a first relaxation slid away from that point or was otherwise unsound. ", "in_rev-vdW-DF2": {"apart": {"F*": "F to 3 Ru", "SiH2F*": "Si to 3 Ru; H to 1 Ru (×2)"}, "at_the_top": {"bonds_to_the_slab_Å": "none, and the nearest contact is 2.55 Å", "own_bonds_Å": {"F1–Si2": 1.61, "Si2–H3": 1.48, "Si2–H4": 1.48, "Si2–F5": 1.59}, "bader_charge_e": -0.04, "bader_charges_e": {"F1": -0.88, "Si2": 2.99, "H3": -0.65, "H4": -0.65, "F5": -0.85}, "work_function_eV": {"clean": 5.3, "with_it": 4.7}, "largest_move_of_a_slab_atom_Å": 0.02, "wavenumbers_cm-1": "46i 37i 24 32 35 80 296 679 699 817 860 919 950 2221 2241", "structure_Å": "F1 0.00 0.00 2.55; Si2 -0.28 -0.70 3.97; H3 -1.60 -1.36 3.91; H4 -0.12 0.34 5.02; F5 0.85 -1.81 4.16"}}, "notes": ["SiH2F2* has no energy, as it relaxed to SiF2* + 2 H*."], "doubts": ["Some of these results are doubtful; see the notes after them."], "notes_on_the_results": {"doubts": ["On PET-MAD the molecule broke as it landed in 90 of 112 tries, so it probably also has a faster way to split than this one."]}, "run_times": ["a search for a fragment's poses with the learned potential PET-MAD (69 atoms): 382 s on 16 vCPUs (AMD EPYC).", "a search for a step's saddles with the learned potential PET-MAD (69 atoms): 3,777 s on 16 vCPUs (Intel Xeon).", "rev-vdW-DF2 search for a saddle and its ends in our DFT code, with the learned potential PET-MAD choosing the steps (69 atoms): 3,422 s on 16 vCPUs (AMD EPYC).", "rev-vdW-DF2 relaxation of a slab in our DFT code (64 atoms): 29 s on 16 vCPUs (AMD EPYC).", "rev-vdW-DF2 single point on a slab in our DFT code, with a search for lower electronic states, 3 runs (64 to 69 atoms): 18 to 319 s each on 16 vCPUs (AMD EPYC).", "r²SCAN+rVV10 single point on a slab in our DFT code, with a search for lower electronic states, 2 runs (64 to 69 atoms): 115 to 363 s each on 16 vCPUs (AMD EPYC, Intel Xeon).", "optB88-vdW single point on a slab in our DFT code, with a search for lower electronic states, 2 runs (64 to 69 atoms): 35 to 135 s each on 16 vCPUs (AMD EPYC, Intel Xeon).", "RPBE single point on a slab in our DFT code, with a search for lower electronic states, 2 runs (64 to 69 atoms): 31 to 38 s each on 16 vCPUs (AMD EPYC).", "searches for saddles and their ends with a learned potential, and not DFT (69 atoms): 7 s on one shared H100.", "rev-vdW-DF2 relaxation of a held top in our DFT code, with the learned potential PET-MAD choosing the steps (69 atoms): 83 s on 16 vCPUs (AMD EPYC).", "rev-vdW-DF2 force constants of an adsorbate by finite differences in our DFT code (69 atoms): 623 s on 16 vCPUs (Intel Xeon)."]}